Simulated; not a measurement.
{"material": "amorphous SiO₂/largely crystalline HfO₂ with an oxide layer of 75% Li and 25% Sc", "family": "dipole layers between amorphous silica and largely crystalline hafnia", "design": {"dopant": "Li", "codopant": "Sc", "share": 25}, "added_cations_1e14_per_cm2": {"Li": 5.44, "Sc": 1.81}, "method": "Learned potentials made this structure. NEP89 quenched the two films, and PET-MAD relaxed them, and then, with every mass set to 25 u, melted the middle of the stack at 5000 K, held it at 3200 K for 4.5 ps, cooled it to 1400 K in 9 ps and then to 100 K, and relaxed it. r²SCAN at 500 eV (PAW, Γ point, dipole correction) then relaxed it for up to 12 steps, towards 0.12 eV/Å. Atoms tagged 0 stayed where the potentials put them, and those tagged 2 moved as one body. The undoped stacks' and crystalline oxides' values were calculated beforehand in the DFT code, with the same PAW files. A threshold shift is the vacuum step of a blank, which is the same stack with a layer of HfO₂, less this stack's.", "check_against_measurements": "This method missed its check: for six elements, differences between mean shifts were 0.32 V off, where 0.25 was allowed and predicting no change gives 0.44. That supports a large change's direction, and not its size. The other quantities are unchecked. No measured shift was compared for Li. Measured with Sc alone, in other stacks: −0.05 V for a whole film of its oxide, with fixed charge taken out (Adachi et al., ECS Transactions 11(4), 157, 2007).", "limits": "There is no silicon channel, gate metal or fixed charge, and the layer was put at the interface by hand. The potentials have no explicit long-range electrostatics. PET-MAD's energies favour large dipoles more than r²SCAN's do, so it probably exaggerates differences between layers. The slab's free faces can set its gap. The melt's height is fixed by an assumed volume for each oxide, which the added thickness mostly repeats.", "note": "This is one small glass. Its step scatters from glass to glass by 0.6 to 1.2 V, depending on the layer, so only the mean of many is a prediction. A state's shares are as the DFT code divides it among the atoms, and another division would give other shares.", "zero_of_the_shifts": "The blank only adds HfO₂ to HfO₂, which should shift nothing, yet its vacuum step lies 0.26 ± 0.05 V from that of the stack with no layer, for an unknown cause. So the zero of these shifts is unsure by about that much, and those from the blank were mostly more negative than the measured ones.", "threshold_shift_of_all_cells_V": {"mean": -0.676, "standard_error": 0.066, "cells": 127, "mean_from_the_stack_with_no_layer": -0.414}, "r2SCAN": {"vacuum_step_hafnia_less_silica_eV": -0.222, "slab_gap_eV": 4.076, "highest_filled_state_shares": {"O": 0.95, "Si": 0.0, "Hf": 0.05, "Li": 0.0, "Sc": 0.0}, "lowest_empty_state_shares": {"O": 0.45, "Si": 0.0, "Hf": 0.54, "Li": 0.0, "Sc": 0.02}, "threshold_shift_V": -1.4, "largest_force_left_eV_per_angstrom": 0.061, "dopants": {"Li": {"effective_coordination_number": 2.71, "oxygen_bond_angstrom": 1.935, "share_of_its_oxygens_on_Si": 0.59, "share_of_its_oxygens_on_Hf": 0.53}, "Sc": {"effective_coordination_number": 4.32, "oxygen_bond_angstrom": 2.054, "share_of_its_oxygens_on_Si": 0.22, "share_of_its_oxygens_on_Hf": 0.78}}, "Si_O_Si_bridges": 44, "oxygens_on_one_Si": 8, "O_O_bonds": 0}, "structure_from_the_learned_potentials": {"cell_angstrom": [10.5, 10.5, 28.0], "elements": "O Si O Si O O O Si Si Si Si O O O O O O O Si O O O O O O O O Si Si O O O Si Si Si Si O O O O O Si O Si Si O O Si O O O Si Si Si O O Si O O O O O O O O O O Si Si O O Si O O O O Hf O Hf O Hf O O O O O O O Hf O O O O Hf O Hf Hf Hf Hf Hf O O O O O O O O Hf Hf O O O O O O O O Hf Hf O O Hf O Hf O O Hf O Hf O Hf O O Hf O Hf O Hf Hf O Hf O O Li O O Sc Li Li O O Sc O O Li Li Li", "tags": "11100011011101111000110011011101001011001111000111100000000100000100000112211211111112122112122122112222121111211122211212222222211211212212112211111111111111", "positions_angstrom": [[2.554, 5.342, 12.466], [1.883, 1.193, 12.291], [6.32, 2.689, 9.792], [8.991, 2.382, 6.502], [5.299, 9.043, 7.401], [9.316, 6.219, 5.416], [0.362, 1.136, 12.802], [7.495, 0.346, 11.698], [4.609, 7.704, 7.984], [1.765, 4.199, 11.618], [5.386, 2.425, 11.12], [1.874, 0.63, 10.75], [9.418, 9.768, 7.763], [10.036, 9.132, 12.812], [6.895, 5.641, 9.709], [2.028, 4.156, 9.997], [4.27, 5.265, 9.696], [3.86, 3.095, 8.289], [1.38, 1.75, 6.86], [6.755, 5.609, 5.408], [2.226, 2.822, 12.347], [5.051, 7.677, 9.56], [10.026, 8.776, 5.414], [5.055, 3.831, 6.149], [8.108, 4.591, 12.138], [8.262, 1.117, 10.418], [8.08, 2.36, 7.855], [5.477, 6.2, 10.254], [1.893, 6.737, 13.084], [2.984, 7.606, 13.808], [10.437, 7.407, 7.613], [6.026, 1.119, 11.913], [5.292, 5.45, 6.082], [2.692, 6.386, 6.432], [2.86, 1.171, 9.591], [8.342, 5.941, 9.041], [5.674, 6.459, 11.815], [9.528, 5.338, 9.898], [0.071, 2.704, 6.774], [8.96, 0.892, 5.797], [8.334, 0.601, 13.071], [9.829, 0.123, 13.513], [5.127, 5.813, 14.612], [10.381, 8.131, 11.585], [9.948, 10.167, 6.265], [8.339, 5.241, 7.6], [8.464, 3.611, 5.582], [7.404, 1.665, 9.158], [7.267, 9.317, 11.374], [10.063, 0.129, 15.089], [5.306, 3.658, 12.147], [4.161, 2.634, 6.767], [5.199, 0.071, 7.916], [8.218, 5.172, 5.982], [0.951, 0.298, 6.262], [2.693, 2.35, 6.095], [10.4, 7.28, 5.982], [2.547, 5.174, 7.526], [3.906, 0.121, 8.894], [10.244, 8.678, 10.06], [8.208, 7.57, 8.882], [5.4, 6.366, 7.448], [3.919, 6.022, 5.398], [6.625, 0.3, 8.623], [1.715, 1.569, 8.424], [3.913, 2.038, 10.535], [4.995, 1.237, 6.79], [9.597, 8.398, 8.613], [3.162, 4.442, 8.853], [3.12, 7.67, 7.326], [1.366, 6.71, 5.581], [9.396, 5.258, 11.533], [5.405, 8.913, 13.933], [1.822, 9.723, 22.597], [1.823, 6.225, 22.602], [7.617, 6.543, 14.172], [4.774, 4.271, 18.532], [1.82, 2.723, 22.598], [5.816, 2.819, 15.977], [6.078, 7.576, 16.485], [3.768, 0.158, 17.713], [2.871, 4.858, 18.277], [3.998, 2.655, 17.356], [7.906, 6.722, 18.206], [10.364, 8.356, 16.662], [4.227, 4.476, 20.588], [1.041, 4.185, 16.119], [9.476, 4.481, 20.587], [2.972, 7.974, 22.173], [2.974, 9.051, 18.409], [2.776, 7.013, 16.613], [9.48, 7.973, 20.588], [6.011, 4.618, 17.047], [2.969, 0.974, 22.17], [6.748, 0.976, 20.785], [4.447, 7.646, 15.108], [0.386, 9.723, 21.068], [5.637, 6.225, 21.072], [6.372, 8.003, 18.348], [7.35, 5.869, 16.033], [9.473, 0.98, 20.585], [1.502, 4.476, 20.783], [9.513, 9.727, 22.536], [9.511, 2.728, 22.538], [9.083, 1.206, 17.624], [9.515, 6.225, 22.544], [0.543, 3.002, 18.908], [4.722, 2.2, 14.54], [2.758, 7.08, 18.548], [1.883, 3.177, 17.538], [6.752, 4.476, 20.782], [0.699, 6.572, 18.753], [0.156, 9.617, 18.928], [1.849, 1.012, 17.238], [4.223, 0.975, 20.588], [7.074, 6.225, 22.601], [4.264, 9.726, 22.546], [9.302, 5.57, 16.297], [7.342, 0.845, 18.476], [8.218, 0.976, 22.17], [4.074, 9.88, 15.986], [4.264, 6.223, 22.541], [8.223, 7.974, 22.172], [1.507, 7.974, 20.782], [2.969, 4.473, 22.172], [7.07, 2.727, 22.599], [6.754, 7.974, 20.784], [5.633, 2.726, 21.072], [7.073, 9.724, 22.598], [9.592, 7.928, 18.432], [0.664, 6.463, 14.128], [5.635, 9.724, 21.073], [6.032, 2.654, 19.019], [5.567, 9.93, 18.826], [0.384, 2.726, 21.069], [2.925, 0.399, 13.172], [8.221, 4.476, 22.171], [1.498, 0.974, 20.781], [0.056, 0.009, 17.063], [0.386, 6.226, 21.072], [5.067, 6.39, 18.921], [6.456, 5.104, 13.2], [4.229, 7.981, 20.591], [4.26, 2.725, 22.54], [9.76, 3.963, 15.364], [6.427, 1.132, 16.755], [7.174, 3.958, 14.921], [0.728, 6.261, 16.105], [9.326, 7.24, 13.894], [3.809, 3.434, 13.397], [0.208, 4.428, 11.944], [9.386, 6.866, 11.911], [4.574, 0.193, 14.134], [1.367, 7.542, 11.755], [7.97, 9.338, 18.392], [9.692, 4.304, 18.705], [6.447, 8.155, 12.603], [6.789, 8.84, 9.707]]}, "structure_after_r2SCAN": {"cell_angstrom": [10.5, 10.5, 28.0], "elements": "O Si O Si O O O Si Si Si Si O O O O O O O Si O O O O O O O O Si Si O O O Si Si Si Si O O O O O Si O Si Si O O Si O O O Si Si Si O O Si O O O O O O O O O O Si Si O O Si O O O O Hf O Hf O Hf O O O O O O O Hf O O O O Hf O Hf Hf Hf Hf Hf O O O O O O O O Hf Hf O O O O O O O O Hf Hf O O Hf O Hf O O Hf O Hf O Hf O O Hf O Hf O Hf Hf O Hf O O Li O O Sc Li Li O O Sc O O Li Li Li", "tags": "11100011011101111000110011011101001011001111000111100000000100000100000112211211111112122112122122112222121111211122211212222222211211212212112211111111111111", "positions_angstrom": [[2.59, 5.295, 12.406], [1.847, 1.148, 12.276], [6.313, 2.674, 9.77], [8.991, 2.382, 6.502], [5.299, 9.043, 7.401], [9.316, 6.219, 5.416], [0.309, 1.121, 12.741], [7.502, 0.294, 11.659], [4.609, 7.704, 7.984], [1.773, 4.151, 11.599], [5.383, 2.375, 11.092], [1.867, 0.595, 10.734], [9.418, 9.768, 7.763], [10.067, 9.09, 12.78], [6.889, 5.637, 9.684], [2.025, 4.119, 9.978], [4.267, 5.262, 9.69], [3.86, 3.095, 8.289], [1.38, 1.75, 6.86], [6.755, 5.609, 5.408], [2.214, 2.771, 12.334], [5.046, 7.67, 9.556], [10.026, 8.776, 5.414], [5.055, 3.831, 6.149], [8.115, 4.534, 12.053], [8.276, 1.101, 10.405], [8.08, 2.36, 7.855], [5.476, 6.191, 10.248], [1.947, 6.696, 13.019], [3.039, 7.57, 13.73], [10.437, 7.407, 7.613], [6.025, 1.048, 11.835], [5.292, 5.45, 6.082], [2.692, 6.386, 6.432], [2.851, 1.156, 9.589], [8.342, 5.941, 9.041], [5.684, 6.422, 11.805], [9.549, 5.338, 9.867], [0.071, 2.704, 6.774], [8.96, 0.892, 5.797], [8.316, 0.527, 13.052], [9.826, 0.074, 13.472], [5.124, 5.67, 14.561], [10.404, 8.082, 11.565], [9.948, 10.167, 6.265], [8.339, 5.241, 7.6], [8.464, 3.611, 5.582], [7.41, 1.658, 9.157], [7.308, 9.265, 11.316], [10.109, 0.065, 15.033], [5.3, 3.598, 12.121], [4.161, 2.634, 6.767], [5.199, 0.071, 7.916], [8.218, 5.172, 5.982], [0.951, 0.298, 6.262], [2.693, 2.35, 6.095], [10.4, 7.28, 5.982], [2.547, 5.174, 7.526], [3.906, 0.121, 8.894], [10.257, 8.657, 10.05], [8.208, 7.57, 8.882], [5.4, 6.366, 7.448], [3.919, 6.022, 5.398], [6.625, 0.3, 8.623], [1.715, 1.569, 8.424], [3.9, 2.025, 10.523], [4.995, 1.237, 6.79], [9.597, 8.398, 8.613], [3.162, 4.442, 8.853], [3.12, 7.67, 7.326], [1.366, 6.71, 5.581], [9.411, 5.221, 11.499], [5.449, 8.818, 13.874], [1.905, 9.531, 22.479], [1.906, 6.033, 22.483], [7.632, 6.468, 14.111], [4.876, 4.105, 18.416], [1.903, 2.531, 22.479], [5.902, 2.659, 15.871], [6.137, 7.427, 16.396], [3.819, -0.019, 17.658], [2.971, 4.71, 18.164], [4.105, 2.526, 17.219], [7.994, 6.566, 18.052], [10.426, 8.232, 16.546], [4.31, 4.283, 20.47], [1.152, 4.064, 15.995], [9.559, 4.289, 20.468], [3.056, 7.782, 22.055], [3.031, 8.885, 18.349], [2.871, 6.892, 16.531], [9.563, 7.781, 20.47], [6.149, 4.444, 16.969], [3.052, 0.782, 22.052], [6.83, 0.784, 20.666], [4.497, 7.528, 15.047], [0.47, 9.531, 20.95], [5.72, 6.033, 20.954], [6.462, 7.837, 18.25], [7.432, 5.734, 15.966], [9.556, 0.788, 20.467], [1.585, 4.283, 20.665], [9.596, 9.535, 22.418], [9.594, 2.536, 22.419], [9.156, 1.06, 17.553], [9.598, 6.033, 22.425], [0.664, 2.846, 18.775], [4.786, 2.046, 14.448], [2.856, 6.904, 18.468], [1.994, 3.045, 17.404], [6.834, 4.284, 20.664], [0.784, 6.407, 18.591], [0.242, 9.453, 18.819], [1.94, 0.869, 17.158], [4.306, 0.783, 20.469], [7.157, 6.033, 22.482], [4.347, 9.534, 22.427], [9.4, 5.451, 16.138], [7.404, 0.678, 18.359], [8.301, 0.784, 22.051], [4.092, 9.705, 15.928], [4.347, 6.03, 22.423], [8.306, 7.782, 22.053], [1.59, 7.782, 20.663], [3.052, 4.281, 22.053], [7.154, 2.535, 22.48], [6.837, 7.782, 20.665], [5.716, 2.534, 20.953], [7.156, 9.532, 22.48], [9.674, 7.779, 18.31], [0.726, 6.402, 14.055], [5.718, 9.532, 20.954], [6.11, 2.456, 18.897], [5.637, 9.756, 18.703], [0.467, 2.533, 20.95], [2.849, 0.328, 13.176], [8.304, 4.284, 22.053], [1.581, 0.782, 20.663], [0.141, -0.112, 16.996], [0.469, 6.034, 20.954], [5.171, 6.213, 18.811], [6.469, 5.025, 13.159], [4.312, 7.788, 20.472], [4.344, 2.532, 22.422], [9.889, 3.867, 15.211], [6.529, 0.968, 16.614], [7.22, 3.853, 14.799], [0.827, 6.145, 16.033], [9.374, 7.143, 13.902], [3.828, 3.332, 13.396], [0.217, 4.387, 11.917], [9.405, 6.824, 11.896], [4.54, 0.05, 14.091], [1.392, 7.489, 11.69], [8.048, 9.173, 18.306], [9.82, 4.144, 18.589], [6.555, 8.073, 12.593], [6.775, 8.816, 9.67]]}, "run_times": ["melt and quench of 2 cells with the learned potential PET-MAD, 64 runs (158 atoms): 2,094 to 6,253 s each on 4 vCPUs (AMD EPYC, Intel Xeon).", "r²SCAN relaxation, 127 runs (158 atoms): 86 to 1,004 s each on 16 vCPUs (AMD EPYC, Intel Xeon).", "HSE06 single point, 4 runs (158 atoms): 359 to 595 s each on 16 vCPUs (AMD EPYC, Intel Xeon)."]}